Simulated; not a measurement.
{"formula": "BaTiO3", "space_group": "Pm-3m", "property": "Bader charges", "method": {"name": "r²SCAN, with Bader's analysis of the density", "program": "our DFT code", "known_error": "In our tests on over 100 crystals, our DFT code's and VASP's mean charges of an element differed by 0.01 e in the median, and by about 0.3 e at most, in perchlorates, where our DFT code's match a calculation with all the electrons."}, "notes": ["A Bader charge is not an oxidation state: in a salt it's usually smaller, and in an alloy it also counts how the atoms share the space.", "Our own script averages the atoms' charges, and gives any maximum of the density on a bond between two like atoms of a non-metal or metalloid to those atoms.", "The remaining notes are on the crystal's structure and ground state.", "A measured crystal that otherwise matches it is reported with a distortion to a lower symmetry, which the calculated one lacks.", "The crystal lies 9 meV per atom above another structure of this formula, a measured one (COD 9016624) in space group R3m.", "A real form can lie above another if it is made at high pressure or temperature. DFT can also misrank two forms, as r²SCAN puts rutile above anatase, and hcp Co above bcc.", "The gap in r²SCAN is typically 20 to 30% too narrow, by our tests."], "values": {"mean_charges_e": {"Ba": 1.57, "Ti": 2.32, "O": -1.3}, "mean_basin_volumes_Å3": {"Ba": 20.2, "Ti": 7.0, "O": 12.2}}, "structure": {"cell": {"a": 3.994}, "sites": [["Ba", "1a", 0, 0, 0], ["Ti", "1b", 0.5, 0.5, 0.5], ["O", "3c", 0, 0.5, 0.5]], "relaxed_in": "r²SCAN", "starting_structure": "a guess, made by putting other elements into a known structure and scaling its cell"}, "ground_state": {"method": "r²SCAN", "program": "our DFT code", "energy_above_hull_meV_per_atom": 9, "magnetic_order": "none"}, "notes_on_the_results": {"notes": ["The remaining notes are on the crystal's structure and ground state.", "The crystal's relaxation began in space group I4/mcm with 10 atoms in the primitive cell, and ended within 0.03 Å of the higher symmetry of space group Pm-3m."]}, "run_times": {"this_property": ["Our DFT code, r²SCAN single point with Bader charges (5 atoms, 686 k-points): 5 s on 4 vCPUs (AMD EPYC)."]}}